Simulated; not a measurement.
{"formula": "MgMn2S4", "space_group": "I4_1/amd", "property": "Bader charges", "method": {"name": "r²SCAN, with Bader's analysis of the density", "program": "our DFT code", "known_error": "In our tests on over 100 crystals, our DFT code's and VASP's mean charges of an element differed by 0.01 e in the median, and by about 0.3 e at most, in perchlorates, where our DFT code's match a calculation with all the electrons."}, "notes": ["A Bader charge is not an oxidation state: in a salt it's usually smaller, and in an alloy it also counts how the atoms share the space.", "Our own script averages the atoms' charges, and gives any maximum of the density on a bond between two like atoms of a non-metal or metalloid to those atoms.", "The remaining notes are on the crystal's structure and ground state.", "r²SCAN can choose the wrong magnetic order, or give one to a crystal that really has none."], "caution": "The crystal's structure or ground state is in some doubt; see the notes after the results.", "structure": {"origin_choice": 2, "cell": {"a": 6.927, "c": 11.432}, "sites": [["Mg", "4a", 0, 0.75, 0.125], ["Mn", "8d", 0, 0, 0.5], ["S", "16h", 0, 0.0196, 0.2624]], "relaxed_in": "r²SCAN", "starting_structure": "a calculated one from the Materials Project"}, "values": {"mean_charges_e": {"Mg": 1.68, "Mn": 1.36, "S": -1.1}, "mean_basin_volumes_Å3": {"Mg": 6.5, "Mn": 10.3, "S": 27.5}}, "ground_state": {"method": "r²SCAN", "program": "our DFT code", "energy_above_hull_meV_per_atom": 47, "magnetic_order": "antiferromagnetic"}, "notes_on_the_results": {"notes": ["The remaining notes are on the crystal's structure and ground state.", "In rougher runs, whose k-points may differ, another magnetic order lies only 3.9 meV per Mn above the one that is given, and has a gap in r²SCAN that is about 0.6 eV wider.", "In its magnetic order, a distortion strains the crystal by up to 0.8% and shifts atoms by up to 0.01 Å, which is averaged out in the structure that is given.", "Calculated moments can open a gap as narrow as this crystal's in one that is really a metal, as r²SCAN's do in TaSe₂, though a real gap may also be wider."]}, "run_times": {"this_property": ["Our DFT code, r²SCAN single point with Bader charges (14 atoms, 128 k-points, spin-polarised): 11 s on 16 vCPUs (AMD EPYC)."]}}